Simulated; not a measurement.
{"property": "binding of a point defect to a dislocation", "host": "Si", "host_structure": "diamond-cubic", "dislocation": "Frank partial of interstitial type", "burgers_vector": "1/3⟨111⟩, 3.14 Å long", "line": "⟨110⟩", "fault_plane": "{111}", "form": "5/7 ring, with every atom fourfold (rings as seen along the line)", "defect": "Nb in place of Si", "series": ["Substitutes for Si, and its vacancy, at the Frank partial of interstitial type in Si, by defect", "Nb in place of Si at the dislocations of Si, by dislocation", "Substitutional Nb at the Frank partial of interstitial type in diamond-cubic elements, by host"], "definition": "The defect's energy in the perfect crystal less that at its best place found at the core, each over the same cell without it, so that a positive value means attraction. The defect is defined by the atoms added and removed, and may take any shape. The main value has the Fermi level at the middle of each method's own gap, and on each side the charge that HSE06 makes stable there, among those found. The cores' own bands keep their filling.", "cell": "A periodic cell of 624 atoms, 15.4 Å long along the line, has two straight dislocations of opposite sign, joined by a ribbon of extrinsic stacking fault. Each lies 19 Å from the nearest other, and the cell was strained to cancel its mean stress, except along the line. One dislocation takes the defect.", "method": "Plane-wave PAW DFT in our DFT code, at 0 K, with no vibrations or spin–orbit coupling. Every run has a cutoff of 330 eV (the middle of its fade, and below the program's default for many elements) and Gaussian smearing of 0.01 eV. r²SCAN relaxed the structures, at its own lattice. The values in HSE06 and a dielectric-dependent r²SCAN hybrid (8.5% exact exchange, which is 1/ε∞ in r²SCAN) are single points on those. Each supercell's energy follows our DFT code's search for lower electronic states, magnetic ones included. The reference is a perfect supercell of 576 atoms with the same length along the line. Forces are under 0.02 eV/Å, at the k-point (¼, ¼, ¼). Charged cells have Kumagai and Oba's correction, with r²SCAN's static permittivity (a mean of 11.7), and the two cells are aligned by the potential at the atoms farthest from the cores. A charge counts only where our own test finds its carriers bound to the defect, and not spread through the cell or along a core. A carrier that only a hybrid's own relaxation would trap is missed.", "search": "At the core the learned potential PET-MAD made 66 relaxations, from unlike sites and from random leaps. At each charge of the main search another learned potential relaxed 46 starts. DFT relaxed 10 structures: the lowest of those and some sites picked for their strain or bonding, and at other charges its own lowest. The perfect crystal was searched likewise, with 9 in DFT.", "known_errors": "This kind of calculation missed its small check against measurements. In Si, r²SCAN binds neutral O 44% and neutral B 90% more strongly than measured, and neutral Au 53% more weakly, though measurements average over sites. A weaker check of sites, mostly against images of nitride alloys, passed with 9 of 10: in eight cases in GaN, AlN and diamond (four from one experiment) r²SCAN puts the solute on the observed side of the core, as its size alone would, and in GaN it picks the dislocation that gathers more Al, but not the one that gathers more Mg. Binding energies in other hosts, and the charge levels, are unchecked. In 15 repeats, a cell with 1.8 times the atoms changed r²SCAN's binding by 0.025 eV (3%) on average, and by up to 0.08 eV (20%) for a charged dopant in GaAs. In 5, a longer line changed it by 0.016 eV (1%) on average. In 29 random cases, two searches from different seeds, one twice as wide and neither with exchanges of atoms, gave main values within 0.05 eV in 25. For a vacancy and an interstitial in SiC they differed by 0.6 and 0.7 eV (19 and 66%). In 6 cases the energy at some charge differed by over 0.1 eV, so the other charges and the levels are less sure. On 67 bindings in 14 semiconductors, r²SCAN in VASP differed by 0.024 eV (2%) on average, and at most by 0.18 eV (43%), for Cu in InP. That leaves out five in which VASP ended in another spin state, and those in which it gave no value. In 58 tests of r²SCAN, PBEsol and RPBE on small cells, these settings gave forces within 0.5% of those at 600 eV with the default cores.", "charge": {"at_the_core": 0, "in_the_perfect_crystal": 0}, "binding_energy_eV": {"r²SCAN": 2.17, "HSE06": 2.19, "dielectric-dependent r²SCAN hybrid": 2.19}, "agreement": "All find attraction. They span 0.02 eV, or 1% of their mean size.", "by_charge": {"+1": {"r²SCAN at the core": "not calculated", "r²SCAN in the perfect crystal": "4 Si at 2.46–2.78 Å, 0.0 μB"}, "0": {"r²SCAN at the core": "5 Si at 2.44–2.65 Å, 1.0 μB", "r²SCAN in the perfect crystal": "4 Si at 2.51–2.52 Å, 1.0 μB", "binding_eV": {"r²SCAN": 2.17, "HSE06": 2.19}}, "−1": {"r²SCAN at the core": "leaves electrons in a band", "r²SCAN in the perfect crystal": "4 Si at 2.50 Å, 2.0 μB"}}, "charge_levels": {"about": "Transitions between the charges that count, in eV above the perfect crystal's valence edge, so with no shallow, hydrogen-like ones. HSE06 has only the charges that r²SCAN makes stable, or nearly so, in or near its gap, at the core or in the crystal. The core's are given only within the window in which the clean core stays neutral, as judged by the clean array's bands and by opening a bond to trap two carriers.", "r²SCAN": {"crystal's_gap": 0.77, "in_the_perfect_crystal": {"+1/0": 0.21, "0/−1": 0.39}, "window": [0.16, 0.42], "at_the_core": "none found", "binding_eV_with_the_Fermi_level_at_the_window's_ends": [2.13, 2.14]}, "HSE06": {"crystal's_gap": 1.15, "in_the_perfect_crystal": {"+1/0": 0.4, "0/−1": 0.66}, "window": [0.19, 0.8], "at_the_core": "none found", "binding_eV_with_the_Fermi_level_at_the_window's_ends": [1.98, 2.06]}}, "by_place": {"about": "r²SCAN's binding at each unlike place that it relaxed, with the charge 0 there and in the perfect crystal.", "columns": ["x from the core's middle (Å)", "y", "the clean site's volume (% over the crystal's)", "nearest atoms", "binding (eV)"], "rows": [[-2.6, 0.0, 4.7, "5 Si at 2.44–2.65 Å", 2.17], [-1.5, -1.0, 5.0, "6 Si at 2.49–2.83 Å", 2.13], [-0.4, 1.1, -3.9, "8 Si at 2.49–2.99 Å", 2.07], [-3.7, -1.6, 5.0, "8 Si at 2.48–3.01 Å", 1.89], [-0.3, -0.6, -2.9, "6 Si at 2.48–2.77 Å", 1.78], [2.8, 1.7, -11.9, "8 Si at 2.45–2.92 Å", 1.52], [-2.6, 2.3, 10.2, "4 Si at 2.50–2.65 Å", 0.93], [8.2, 10.2, 0.0, "4 Si at 2.51–2.52 Å", 0.06, "between the dislocations"]]}, "structures_in_r²SCAN": {"about": "Of the main states. Atoms are given in Å from the guest, with z along the line, and at the core y normal to {111}. The crystal's nearest neighbours are 2.36 Å apart. A Löwdin charge depends on its basis, and suits only a comparison of the two places.", "clean_core": {"period_ang": 3.85, "in_7.70_ang_of_line": {"rings_of_3_4_5_or_7_atoms": {"5": 4, "7": 6}, "atoms_without_their_four_usual_neighbours": {}}, "shortest_and_longest_bonds_ang": {"Si–Si": [2.26, 2.54]}, "least_and_greatest_bond_angle_deg": [86, 133]}, "at_the_core": {"ang_from_the_core's_middle": 2.6, "side": "away from the extra half-plane (stretched)", "clean_site's_Voronoi_volume_percent_over_the_crystal's": 4.7, "clean_site's_neighbours": {"Si": 4}, "electron's_potential_energy_at_the_clean_site_over_the_far_atoms'_eV": -0.39, "nearest_atoms": "5 Si at 2.44–2.65 Å", "ang_off_its_site": 0.37, "host_atoms_that_moved_over_0.3_bonds": 0, "Lowdin_charge_e": 0.48, "moment_added_to_the_cell_muB": 1.0, "guest's_Hirshfeld_moment_muB": 0.69, "atoms": ["Nb 0.00 0.00 0.00", "Si 0.39 -1.26 -2.05", "Si 0.86 -1.22 2.09", "Si 2.51 -0.32 -0.76", "Si -0.15 2.61 -0.39", "Si -2.46 -0.93 -0.32", "Si 3.22 0.98 1.15", "Si -0.30 -0.10 3.81", "Si -1.38 3.24 1.55", "Si -3.62 -0.07 1.62", "Si -0.45 -0.09 -4.00", "Si 0.79 -3.62 1.69", "Si 2.81 -0.34 3.03", "Si 3.12 0.89 -2.69", "Si -1.40 3.27 -2.30", "Si -2.60 -3.33 -0.32"]}, "in_the_perfect_crystal": {"nearest_atoms": "4 Si at 2.51–2.52 Å", "ang_off_its_site": 0.0, "host_atoms_that_moved_over_0.3_bonds": 0, "Lowdin_charge_e": 0.6, "moment_added_to_the_cell_muB": 1.0, "guest's_Hirshfeld_moment_muB": 0.73, "relaxation_volume_from_the_cell's_pressure_ang3": 10.0, "atoms": ["Nb 0.00 0.00 0.00", "Si 1.20 -0.85 -2.04", "Si 1.20 -0.85 2.04", "Si -0.01 2.51 0.00", "Si -2.38 -0.82 0.00", "Si -0.01 0.00 -3.86", "Si -0.01 0.01 3.87", "Si 2.25 3.15 0.00", "Si -2.22 -3.17 0.00", "Si -1.13 3.18 -1.95", "Si -3.38 0.01 1.95", "Si -3.38 0.01 -1.95", "Si -1.13 3.18 1.95", "Si 3.39 -0.01 -1.94", "Si 1.13 -3.19 1.94", "Si 3.39 -0.01 1.95", "Si 1.14 -3.19 -1.95"]}}, "run_times": ["r²SCAN relaxation of the host alone in the dipole's cell, with a search for lower electronic states, in our DFT code (624 atoms): 403 s on 32 vCPUs (AMD EPYC).", "a search of a defect's sites and shapes, with the learned potential PET-MAD, 2 runs (576 to 624 atoms): 189 to 331 s each on 16 vCPUs (AMD EPYC).", "r²SCAN relaxation of the defect in the dipole's cell, with a search for lower electronic states, in our DFT code, 10 runs (624 atoms): 53 to 234 s each on one H100.", "relaxations with a learned potential, and not DFT, 5 runs (576 to 624 atoms): 5 to 8 s each on one shared H100.", "r²SCAN relaxation of the host after the guest has left, in the dipole's cell, with a search for lower electronic states, in our DFT code (624 atoms): 29 s on one H100.", "HSE06 single point of the defect in the dipole's cell, with a search for lower electronic states, in our DFT code (624 atoms): 74 s on one H100.", "HSE06 single point of the host alone in the dipole's cell, with a search for lower electronic states, in our DFT code (624 atoms): 51 s on one H200.", "r²SCAN relaxation of carriers that the clean core traps, in the dipole's cell, with a search for lower electronic states, in our DFT code, 2 runs (624 atoms): 420 to 443 s each on 32 vCPUs (AMD EPYC).", "dielectric-dependent r²SCAN hybrid single point of the defect in the dipole's cell, with a search for lower electronic states, in our DFT code (624 atoms): 87 s on one H100.", "dielectric-dependent r²SCAN hybrid single point of the host alone in the dipole's cell, with a search for lower electronic states, in our DFT code (624 atoms): 70 s on one H100.", "r²SCAN relaxation of the host alone in the perfect supercell, with a search for lower electronic states, in our DFT code (576 atoms): 321 s on 32 vCPUs (AMD EPYC).", "r²SCAN relaxation of the defect in the perfect supercell, with a search for lower electronic states, in our DFT code, 8 runs (576 atoms): 796 to 2,821 s each on 32 vCPUs (AMD EPYC).", "r²SCAN relaxation of the defect in the perfect supercell, with a search for lower electronic states, in our DFT code (576 atoms): 119 s on one H100.", "HSE06 single point of the defect in the perfect supercell, with a search for lower electronic states, in our DFT code, 2 runs (576 atoms): 51 to 180 s each on one H200.", "HSE06 single point of the host alone in the perfect supercell, with a search for lower electronic states, in our DFT code (576 atoms): 47 s on one H100.", "HSE06 single point of the defect in the perfect supercell, with a search for lower electronic states, in our DFT code (576 atoms): 156 s on one H100.", "dielectric-dependent r²SCAN hybrid single point of the defect in the perfect supercell, with a search for lower electronic states, in our DFT code (576 atoms): 182 s on one H200.", "dielectric-dependent r²SCAN hybrid single point of the host alone in the perfect supercell, with a search for lower electronic states, in our DFT code (576 atoms): 56 s on one H200."]}